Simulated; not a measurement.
{"formula": "NbSeI", "space_group": "R3m", "property": "orbital make-up of the electronic states", "method": {"name": "r²SCAN+rVV10, with Löwdin's projections of the states", "program": "our DFT code", "known_error": "In our tests on 61 crystals, our DFT code and VASP agreed within 0.05 eV on a centre and 1 point on a share nine times in ten, but another choice of orbitals often changes a share by 10 to 60% of itself, and typically moves a centre by 0.1 eV, or by 0.3 for an early metal's d and 0.7 for a metal's p."}, "notes": ["Our DFT code projects the states on free atoms' orbitals, made orthogonal by Löwdin's method, and our own script averages over energy, so counts and shares are approximate.", "A shell's centre is the mean energy of the middle 80% of its filled states, over all its element's atoms, and its marks are the means around their 10% and 90% points. Its count includes its share of the bonds, so a formally empty shell has one too.", "Energies are from the valence-band top, and states are counted down to −17 eV. A shell may have gaps between its marks, so its centre is a mean and needn't be a level. Weight in a distant band can pull a mark far out, and the centre too.", "The shares of the highest filled and the lowest empty state are means over any states that are degenerate with them. Those within 0.3 eV can differ, since a flatter band nearby can outweigh that state.", "The rest of the states lies in shells that aren't named, such as most elements' outer s, or in no orbital, as between the atoms. Most metals' empty p shells aren't projected on, so their neighbours' counts and shares take in part of that weight.", "These states are calculated without spin–orbit coupling, which would split I 5p and Se 4p.", "The remaining notes are on the crystal's structure and ground state.", "Without a U, the gap in r²SCAN+rVV10 of a compound with moments on an open d shell can be several times too narrow.", "r²SCAN+rVV10 can choose the wrong magnetic order, or give one to a crystal that really has none."], "caution": "The crystal's structure or ground state is in some doubt; see the notes after the results.", "structure": {"cell": {"a": 7.74, "c": 18.4}, "sites": [["Nb", "3a", 0, 0, 0], ["Nb", "9b", 0.1348, 0.8652, 0.8785], ["Se", "3a", 0, 0, 0.7804], ["Se", "9b", 0.1548, 0.8452, 0.6165], ["I", "3a", 0, 0, 0.2848], ["I", "9b", 0.1626, 0.8374, 0.1165]], "relaxed_in": "r²SCAN+rVV10", "starting_structure": "a measured one from the Crystallography Open Database"}, "values": {"filled_shells": {"Nb 4d": {"electrons_per_atom": 4.1, "centre_eV": -2.44, "lower_mark_eV": null, "upper_mark_eV": -0.2}, "Se 4p": {"electrons_per_atom": 4.3, "centre_eV": -3.26, "lower_mark_eV": -4.9, "upper_mark_eV": -1.7}, "I 5p": {"electrons_per_atom": 5.2, "centre_eV": -3.26, "lower_mark_eV": -5.0, "upper_mark_eV": -1.5}}, "shares_within_0.3_eV_of_the_valence_band_top_percent": {"Nb 4d": 81, "Se 4p": 10, "I 5p": 6, "the rest": 3}, "shares_within_0.3_eV_of_the_conduction_band_bottom_percent": {"Nb 4d": 82, "Se 4p": 10, "I 5p": 4, "the rest": 4}, "shares_of_the_highest_filled_state_percent": {"Nb 4d": 79, "Se 4p": 11, "I 5p": 5, "the rest": 5}, "shares_of_the_lowest_empty_state_percent": {"Nb 4d": 80, "Se 4p": 9, "I 5p": 5, "the rest": 5}, "other_spins_edge_below_the_valence_band_top_eV": 0.22, "other_spins_edge_above_the_conduction_band_bottom_eV": 0.16, "top_and_bottom_have_opposite_spins": true}, "ground_state": {"method": "r²SCAN+rVV10", "program": "our DFT code", "energy_above_hull_meV_per_atom": 0, "magnetic_order": "ferromagnetic", "kind_of_order_is_decided_in_this_method": false}, "notes_on_the_results": {"notes": ["Part of Nb 4d lies far down, among the s bands, which pull its lower mark down to −7.1 eV, so that isn't given as a value.", "The remaining notes are on the crystal's structure and ground state.", "The crystal's relaxation began in space group F-43m with 12 atoms in the primitive cell, and didn't keep that symmetry.", "The magnetic order is undecided, since the lowest states are too close to rank with confidence."]}, "run_times": {"this_property": ["Our DFT code, r²SCAN+rVV10 single point with density of states (12 atoms, 5×5×5 k-mesh, 9×9×9 k-mesh for the density of states, spin-polarised): 85 s on 16 vCPUs (AMD EPYC)."]}}